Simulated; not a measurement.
{"formula": "LaMgPt2Si2", "space_group": "P-3m1", "property": "orbital make-up of the electronic states", "method": {"name": "r²SCAN, with Löwdin's projections of the states", "program": "our DFT code", "known_error": "In our tests on 61 crystals, our DFT code and VASP agreed within 0.05 eV on a centre and 1 point on a share nine times in ten, but another choice of orbitals often changes a share by 10 to 60% of itself, and typically moves a centre by 0.1 eV, or by 0.3 for an early metal's d and 0.7 for a metal's p."}, "notes": ["Our DFT code projects the states on free atoms' orbitals, made orthogonal by Löwdin's method, and our own script averages over energy, so counts and shares are approximate.", "A shell's centre is the mean energy of the middle 80% of its filled states, over all its element's atoms, and its marks are the means around their 10% and 90% points. Its count includes its share of the bonds, so a formally empty shell has one too.", "Energies are from the Fermi level, and states are counted down to −12 eV, or −17 for La 5d and Si 3p. A shell may have gaps between its marks, so its centre is a mean and needn't be a level. Weight in a distant band can pull a mark far out, and the centre too.", "Densities of states are of both spins, and are converged to about 5%, except beside narrow peaks and in dips. Those at the Fermi level are averaged over about 0.1 eV, so beside a steep edge they take in its tail.", "The rest of the states lies in shells that aren't named, such as most elements' outer s, or in no orbital, as between the atoms. Most metals' empty p shells aren't projected on, so their neighbours' counts and shares take in part of that weight.", "The d shell of La is wide enough to take in part of the neighbours' states, so its weight in the filled states and at the Fermi level can be too high.", "The f shell of La is empty in the free atom, so its count is mixed in from other states, and its weight in the filled states and at the Fermi level depends much on the projection.", "These states are calculated without spin–orbit coupling, which would split Pt 5d."], "structure": {"cell": {"a": 4.261, "c": 7.154}, "sites": [["La", "1a", 0, 0, 0], ["Mg", "1b", 0, 0, 0.5], ["Pt", "2d", "1/3", "2/3", 0.3127], ["Si", "2d", "1/3", "2/3", 0.6976]], "relaxed_in": "r²SCAN", "starting_structure": "a calculated one from the Alexandria database"}, "values": {"filled_shells": {"La 5d": {"electrons_per_atom": 2.1, "centre_eV": -2.58, "lower_mark_eV": -7.1, "upper_mark_eV": -0.3}, "La 4f": {"electrons_per_atom": 0.2, "centre_eV": -1.95, "lower_mark_eV": -5.1, "upper_mark_eV": -0.2}, "Pt 5d": {"electrons_per_atom": 9.0, "centre_eV": -3.97, "lower_mark_eV": -5.8, "upper_mark_eV": -2.1}, "Si 3p": {"electrons_per_atom": 3.1, "centre_eV": -3.51, "lower_mark_eV": -6.3, "upper_mark_eV": -0.5}}, "states_at_the_fermi_level_per_eV_per_atom": 0.44, "mean_states_per_eV_per_atom_in_ranges_from_the_fermi_level": {"−1.5 to 0 eV": 0.47, "−0.3 to 0 eV": 0.49, "0 to 0.3 eV": 0.41, "0 to 1.5 eV": 0.33}, "shares_at_the_fermi_level_percent": {"Si 3p": 37, "La 5d": 29, "Pt 5d": 19, "La 4f": 3, "the rest": 12}, "states_at_the_fermi_level_per_eV_per_atom_of_its_element": {"La 5d": 0.77, "La 4f": 0.09, "Pt 5d": 0.25, "Si 3p": 0.49}}, "ground_state": {"method": "r²SCAN", "program": "our DFT code", "energy_above_hull_meV_per_atom": 27, "magnetic_order": "none"}, "notes_on_the_results": {"notes": ["Within 1.5 eV of the Fermi level the density of states, per eV and atom and averaged over about 0.1 eV, is highest (0.58) at −0.55 eV. Within 1.5 eV of the Fermi level it is lowest (0.13) at +1.40 eV."]}, "run_times": {"this_property": ["Our DFT code, r²SCAN single point with density of states (6 atoms, 500 k-points, 2,916-point k-mesh for the density of states): 11 s on 16 vCPUs (AMD EPYC)."]}}